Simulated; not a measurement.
{"subject": "A step of wet etching: the Si–Br bond of Si(SiH₃)₃–Br, attacked in water by water, with 6 further water molecules", "context": "The cluster is a free molecule that stands for one site of silicon after a halogen's etch, with no lattice to hold it. The etchant is met in rinses and every aqueous bath. Clusters and etchants are crossed systematically, so this needn't be a workable etch, and one step's rate isn't a film's etch rate.", "cluster_smiles": "[SiH3][Si:1]([SiH3])([SiH3])[Br:2]", "etchant_smiles": "[OH2:3]", "numbered_atoms": "1 is the centre, 2 leaves it, and 3 or an atom like it attacks. Protons on N, O, S and halogens are free to move, so the names are of the starting forms.", "total_charge": 0, "method": {"search": "A learned potential (OrbMol-v2), with a correction for the solvent that we fitted to DFT, searched at random for the complexes, intermediates and saddles, with protons passing directly or by way of the other molecules. It kept only paths on which the named etchant breaks the named bond, though a water may bind the centre too, and which leave the cluster's other bonds whole. So an attack by another of the molecules, on another bond or on a capping group may be faster. Most of that search ran on a quicker network that we taught to copy the potential, which then refined the lowest. All structures are closed shells, so no path by way of radicals, or of the solid's own electrons and holes, was searched.", "structures_and_vibrations": "B3LYP-D4 in PySCF, in a C-PCM continuum of water with SMD's radii (but at least 2 Å for metals), then converged the lowest candidates, followed each saddle downhill to both its ends by relaxations in short steps, and gave the vibrations, by differences of its forces. Its basis is def2-SVP on H to F, and def2-TZVP on heavier atoms without the main groups' f functions, with diffuse functions on N, chalcogens and halogens. Every structure, vibration and energy here is from DFT or beyond. ", "energies": "Final energies are single points by PySCF, in the def2-TZVPD basis with density fitting, in SMD's continuum of water at 25 °C, with SMD18's radii for Br and I and at least 2 Å for each metal. Elements past Kr have def2's scalar-relativistic core potentials, and there is no other relativity, no spin–orbit coupling and no counterpoise correction. The second continuum is C-PCM, with 1.2 times the van der Waals radii (1.32 Å for H, and at least 2.4 Å for metals) and no surface tensions. The values in a vacuum are on the same structures. There most ions with two or more negative charges don't bind their last electrons, which only the basis holds in. CCSD(T) is a composite estimate of its basis limit in a vacuum, with ωB97M-V's solvation energy added: Hartree–Fock in quadruple zeta, MP2's correlation extrapolated from triple and quadruple zeta (both by PySCF), and Psi4's DLPNO-CCSD(T) less its local MP2 in triple zeta, with its normal cut-offs, but for a tight one on pairs and looser ones on triples. The bases are jun-cc-pV(n+d)Z for H, B to F and Al to Cl, cc-pwCVnZ for the d block, and aug-cc-pwCVnZ less its highest diffuse shell for the heavier p block, with core potentials from Cu on. The d block's outer cores and the heavier p block's d shells are correlated, and other cores are frozen. On 14 small reactions of ours, the local approximation was 0.014 eV (0.6% of their mean size) from canonical CCSD(T) on average, and at most 0.04 eV (3%), and bound every complex a little too weakly.", "charges_and_bond_orders": "Charges, Wiberg's bond orders (both in intrinsic atomic orbitals) and frontier levels are ωB97M-V's in SMD. Atoms are numbered by their lines in that point's own structure, and angles are in degrees.", "free_energies": "A free energy adds to each method's energy the zero-point and thermal terms of a rigid rotor and harmonic oscillator, with Grimme's free-rotor entropy for soft modes, at 1 mol/L. Each state is the lowest arrangement that was found for it, with no symmetry number or entropy of conformers, so values are for one bond. Changes of conformer and of hydrogen bonds, the moves of protons away from an intermediate's centre or within the reactants' and products' complexes, and a metal's uptake of water are all taken to be fast.", "barriers_and_rates": "The barrier is the largest rise in free energy along the path, from the separate reactants, their complex, or any intermediate that is reached before that rise's top. B3LYP-D4, with estimated thermal terms, judges which minima off the path are so reached. But where such a minimum seemed deep enough to raise the barrier, and its way in lay within about 30 kJ/mol of that top, ωB97M-V at 25 °C settles it for all methods. Every method's barrier is along the path that is lowest by ωB97M-V, which needn't be its own lowest. Rates are Eyring's, with no tunnelling or recrossing. The continuum is that of pure water at 25 °C at every temperature, which is a rough stand-in for a hot or concentrated bath, and its own entropy is counted in the energy. Bringing molecules together costs a gas's entropy here, so a barrier from the separate reactants probably grows too fast with temperature, by roughly 15 kJ/mol in 100 K, and these rates give no reliable activation energy."}, "known_errors": "These calculations missed their check against measurements, in every method. On 31 measured rates of molecules in water, ωB97M-V's barriers are 13 kJ/mol (17%) off on average, which is over a hundredfold in rate. It orders 49 of 53 clearly different pairs of molecules' rates rightly, but its differences are about as far off as the measured ones are large. Against 19 etch rates of Si, Ge and their compounds, each taken as one site's barrier, it's 27 kJ/mol (30%) off, and orders only 16 of 21 clear pairs rightly, so it doesn't predict selectivities. Its 22 activation energies are 30 kJ/mol (51%) too low on average. No molecule tested an oxidation, fluoride's attack on Si, or any bond of Si or Ge but Si–O, and nothing tested HfO₂, ZrO₂, a low-k film or any III–V compound but AlN. In our own tests, three new searches in place of the one, with an earlier and less thorough way of following them up, moved 102 barriers by 4 kJ/mol (6%) on average, 13 of them by over 10, and by at most 26. Converging and vibrating the structures again in a triple-zeta basis on every atom moved 21 smaller cases' barriers by 1.2 kJ/mol (1.4%) on average, and by at most 4. The forces leave out the grid's response. Adding it, on a finer grid, moved 34 structures' free energies by 0.3 kJ/mol on average (0.4% of a typical barrier), and by at most 3.", "separate_reactants": {"about": "The zero of every level is the cluster alone at 1 mol/L, and the etchant together with its waters at 7.9 mol/L, which is pure water's 55.3 shared among such clusters, each in the continuum.", "cluster": {"centre": "Si2", "centre's_charge": 0.14, "centre's_neighbours": [{"atoms": "Si2–Br5", "group": "Br, which leaves", "length_ang": 2.303, "bond_order": 0.86, "charge": -0.32, "hydrogen_bonds_accepted": 0}, {"atoms": "Si2–Si1", "group": "SiH₃", "length_ang": 2.346, "bond_order": 0.97, "charge": 0.42, "angle_from_the_leaving_atom": 106}, {"atoms": "Si2–Si3", "group": "SiH₃", "length_ang": 2.346, "bond_order": 0.97, "charge": 0.42, "angle_from_the_leaving_atom": 106}, {"atoms": "Si2–Si4", "group": "SiH₃", "length_ang": 2.346, "bond_order": 0.97, "charge": 0.42, "angle_from_the_leaving_atom": 106}], "highest_filled_eV": -9.547, "lowest_empty_eV": 0.407}, "etchant_with_its_waters": {"molecules": "7 H₂O", "highest_filled_eV": -11.264}}, "mechanism": "associative: the centre takes a new group, and the bond breaks afterwards", "lowest_path_found": [{"point": "the reactants' complex", "molecules": "Si₄H₉Br + 7 H₂O", "free_energy_at_25_C_kJ_per_mol": {"ωB97M-V": 22.7, "PBE0-D3(BJ)": 26.3, "r²SCAN-D4": 27.3, "LC-ωPBE-D3(BJ)": 22.0, "ωB97M-V in C-PCM": 27.8}, "energy_without_thermal_terms_by_ωB97M-V_kJ_per_mol": -31.0, "centre": "Si2", "centre's_charge": 0.16, "centre's_neighbours": [{"atoms": "Si2–Br5", "group": "Br, which leaves", "length_ang": 2.361, "bond_order": 0.77, "charge": -0.39, "hydrogen_bonds_accepted": 0}, {"atoms": "Si2–Si1", "group": "SiH₃", "length_ang": 2.347, "bond_order": 0.97, "charge": 0.44, "angle_from_the_leaving_atom": 104}, {"atoms": "Si2–Si3", "group": "SiH₃", "length_ang": 2.344, "bond_order": 0.98, "charge": 0.42, "angle_from_the_leaving_atom": 99}, {"atoms": "Si2–Si4", "group": "SiH₃", "length_ang": 2.345, "bond_order": 0.98, "charge": 0.43, "angle_from_the_leaving_atom": 99}]}, {"point": "held point 1", "what": "No lower saddle was found for this part, in which Si2–O11 forms. In its place this is the structure relaxed with Si2–O11 held apart, from which DFT falls to the bonded side when it's let go.", "force_left_on_that_bond_eV_per_ang": 0.12, "free_energy_at_25_C_kJ_per_mol": {"ωB97M-V": 25.6, "PBE0-D3(BJ)": 27.6, "r²SCAN-D4": 27.2, "LC-ωPBE-D3(BJ)": 26.7, "ωB97M-V in C-PCM": 29.5}, "energy_without_thermal_terms_by_ωB97M-V_kJ_per_mol": -25.1, "centre": "Si2", "centre's_charge": 0.14, "centre's_neighbours": [{"atoms": "Si2–Br5", "group": "Br, which leaves", "length_ang": 2.317, "bond_order": 0.84, "charge": -0.34, "hydrogen_bonds_accepted": 0}, {"atoms": "Si2–Si1", "group": "SiH₃", "length_ang": 2.355, "bond_order": 0.97, "charge": 0.43, "angle_from_the_leaving_atom": 106}, {"atoms": "Si2–Si3", "group": "SiH₃", "length_ang": 2.349, "bond_order": 0.97, "charge": 0.42, "angle_from_the_leaving_atom": 104}, {"atoms": "Si2–Si4", "group": "SiH₃", "length_ang": 2.346, "bond_order": 0.98, "charge": 0.42, "angle_from_the_leaving_atom": 104}, {"atoms": "Si2–O11", "group": "OH₂", "length_ang": 3.366, "bond_order": 0, "charge": -0.77, "hydrogen_bonds_accepted": 1, "angle_from_the_leaving_atom": 170}]}, {"point": "intermediate 1", "what": "an adduct", "molecules": "Si₄H₁₁OBr + 6 H₂O", "free_energy_at_25_C_kJ_per_mol": {"ωB97M-V": 6.1, "PBE0-D3(BJ)": 8.9, "r²SCAN-D4": 8.0, "LC-ωPBE-D3(BJ)": 8.0, "ωB97M-V in C-PCM": 7.0}, "energy_without_thermal_terms_by_ωB97M-V_kJ_per_mol": -50.1, "centre": "Si2", "centre's_charge": 0.35, "centre's_neighbours": [{"atoms": "Si2–Br5", "group": "Br, which leaves", "length_ang": 2.9, "bond_order": 0.25, "charge": -0.69, "hydrogen_bonds_accepted": 0}, {"atoms": "Si2–Si1", "group": "SiH₃", "length_ang": 2.339, "bond_order": 0.98, "charge": 0.41, "angle_from_the_leaving_atom": 80}, {"atoms": "Si2–Si3", "group": "SiH₃", "length_ang": 2.34, "bond_order": 0.98, "charge": 0.41, "angle_from_the_leaving_atom": 80}, {"atoms": "Si2–Si4", "group": "SiH₃", "length_ang": 2.34, "bond_order": 0.98, "charge": 0.42, "angle_from_the_leaving_atom": 80}, {"atoms": "Si2–O11", "group": "OH₂", "length_ang": 1.823, "bond_order": 0.49, "charge": -0.73, "hydrogen_bonds_accepted": 1, "angle_from_the_leaving_atom": 178}]}, {"point": "saddle 1", "what": "Between the two ends of its descents, Si2–Br5 breaks and H33 moves from O11 to O12.", "unstable_mode_per_cm": "394i", "that_mode_mostly_changes": ["O12–H33", "O11–H33"], "free_energy_at_25_C_kJ_per_mol": {"ωB97M-V": 6.2, "PBE0-D3(BJ)": 7.7, "r²SCAN-D4": 5.3, "LC-ωPBE-D3(BJ)": 7.2, "ωB97M-V in C-PCM": 5.6}, "energy_without_thermal_terms_by_ωB97M-V_kJ_per_mol": -47.3, "centre": "Si2", "centre's_charge": 0.37, "centre's_neighbours": [{"atoms": "Si2–Br5", "group": "Br, which leaves", "length_ang": 2.979, "bond_order": 0.21, "charge": -0.72, "hydrogen_bonds_accepted": 0}, {"atoms": "Si2–Si1", "group": "SiH₃", "length_ang": 2.341, "bond_order": 0.98, "charge": 0.41, "angle_from_the_leaving_atom": 79}, {"atoms": "Si2–Si3", "group": "SiH₃", "length_ang": 2.341, "bond_order": 0.97, "charge": 0.4, "angle_from_the_leaving_atom": 78}, {"atoms": "Si2–Si4", "group": "SiH₃", "length_ang": 2.341, "bond_order": 0.98, "charge": 0.41, "angle_from_the_leaving_atom": 79}, {"atoms": "Si2–O11", "group": "OH₂", "length_ang": 1.788, "bond_order": 0.53, "charge": -0.76, "hydrogen_bonds_accepted": 1, "angle_from_the_leaving_atom": 179}], "other_changing_bonds": [{"atoms": "O11–H33", "length_ang": 1.148, "bond_order": 0.48}, {"atoms": "O12–H33", "length_ang": 1.277, "bond_order": 0.36}]}, {"point": "the products' complex", "molecules": "Si₄H₁₀O + Br⁻ + H₃O⁺ + 5 H₂O", "free_energy_at_25_C_kJ_per_mol": {"ωB97M-V": -8.9, "PBE0-D3(BJ)": -17.5, "r²SCAN-D4": -20.1, "LC-ωPBE-D3(BJ)": -11.6, "ωB97M-V in C-PCM": -7.7}, "energy_without_thermal_terms_by_ωB97M-V_kJ_per_mol": -65.9, "centre": "Si2", "centre's_charge": 0.49, "centre's_neighbours": [{"atoms": "Si2–Br5", "group": "Br, which leaves", "length_ang": 4.16, "bond_order": 0, "charge": -0.74, "hydrogen_bonds_accepted": 3}, {"atoms": "Si2–Si1", "group": "SiH₃", "length_ang": 2.354, "bond_order": 0.96, "charge": 0.36}, {"atoms": "Si2–Si3", "group": "SiH₃", "length_ang": 2.353, "bond_order": 0.97, "charge": 0.37}, {"atoms": "Si2–Si4", "group": "SiH₃", "length_ang": 2.351, "bond_order": 0.96, "charge": 0.38}, {"atoms": "Si2–O10", "group": "OH", "length_ang": 1.682, "bond_order": 0.72, "charge": -0.87, "hydrogen_bonds_accepted": 1}]}], "barrier": {"at_25_C_kJ_per_mol": {"ωB97M-V": 25.6, "PBE0-D3(BJ)": 27.6, "r²SCAN-D4": 27.3, "LC-ωPBE-D3(BJ)": 26.7, "ωB97M-V in C-PCM": 29.5}, "range_over_the_methods_kJ_per_mol": 3.9, "that_range_as_percent_of_ωB97M-V's_barrier": 15, "by_ωB97M-V_it_runs": "from the separate reactants to held point 1", "its_parts_by_ωB97M-V_kJ_per_mol": {"energy_in_a_vacuum": -22.1, "the_continuum": -3.0, "zero_point_energy": 4.5, "thermal_enthalpy": 2.4, "minus_T_times_entropy": 43.8}, "the_same_rise_by_the_structures'_B3LYP-D4_kJ_per_mol": 32.5}, "rates": [{"celsius": 25, "barrier_by_ωB97M-V_kJ_per_mol": 25.6, "log10_of_the_rate_per_second_in_pure_water": {"ωB97M-V": 8.3, "PBE0-D3(BJ)": 8.0, "r²SCAN-D4": 8.0, "LC-ωPBE-D3(BJ)": 8.1, "ωB97M-V in C-PCM": 7.6}}, {"celsius": 80, "barrier_by_ωB97M-V_kJ_per_mol": 34.5, "log10_of_the_rate_per_second_in_pure_water": {"ωB97M-V": 7.8, "PBE0-D3(BJ)": 7.5, "r²SCAN-D4": 7.5, "LC-ωPBE-D3(BJ)": 7.6, "ωB97M-V in C-PCM": 7.2}}, {"celsius": 160, "barrier_by_ωB97M-V_kJ_per_mol": 47.5, "log10_of_the_rate_per_second_in_pure_water": {"ωB97M-V": 7.2, "PBE0-D3(BJ)": 7.0, "r²SCAN-D4": 7.0, "LC-ωPBE-D3(BJ)": 7.1, "ωB97M-V in C-PCM": 6.8}}], "net_reaction": {"about": "That bond's reaction with the neutral reagent, between separate molecules in the continuum with no explicit water, each at 1 mol/L but for water, which is pure. Against eight measured equilibria, ωB97M-V's net reactions are 28 kJ/mol (109%) too favourable for the four in which HF replaces a borate's OH, and 6 (47%) off on average for the rest.", "smiles": "O + [SiH3][Si]([SiH3])([SiH3])Br >> Br + O[Si]([SiH3])([SiH3])[SiH3]", "free_energy_at_25_C_kJ_per_mol": {"ωB97M-V": 26.5, "PBE0-D3(BJ)": 33.8, "r²SCAN-D4": 24.9, "LC-ωPBE-D3(BJ)": 29.1, "CCSD(T)": 30.1, "ωB97M-V in C-PCM": 20.0}, "energy_without_thermal_terms_by_ωB97M-V_kJ_per_mol": 43.5}, "other_saddles_or_held_points": {"about": "These are the structures' own B3LYP-D4 energies, with no thermal terms, above the reactants' complex. None is on the paths above.", "list": [{"between": ["the reactants' complex", "the products' complex"], "is_a_saddle": false, "energy_kJ_per_mol": 15.3, "changing_bonds_ang": ["Si–O 3.37"]}]}, "starts_in_the_search": 10878, "doubts": ["Some of these results are doubtful; see the notes after them."], "series": ["Si–Br, with H or SiH₃ on the centre, in which what changes is the number of SiH₃ groups on the centre", "Si(SiH₃)₃–Br with each etchant"], "structures_ang": {"the separate cluster": ["Si 1.921 -0.595 1.038", "Si -0.146 0.277 0.353", "Si -1.798 -1.371 0.111", "Si 0.032 1.670 -1.526", "Br -0.856 1.632 2.076", "H 1.742 -1.371 2.292", "H 2.877 0.517 1.278", "H 2.455 -1.486 -0.024", "H -1.923 -2.139 1.376", "H -3.098 -0.729 -0.208", "H -1.415 -2.291 -0.992", "H 0.496 0.867 -2.688", "H -1.294 2.265 -1.833", "H 1.008 2.754 -1.251"], "the reactants' complex": ["Si -2.438 1.978 -2.452", "Si -0.255 1.968 -1.590", "Si -0.091 1.667 0.729", "Si 1.431 1.030 -2.924", "Br 0.397 4.234 -1.701", "O -0.952 -2.562 1.728", "O -3.029 -1.108 0.516", "O 2.530 -0.207 3.072", "O 0.098 -1.191 3.829", "O 2.940 -0.639 0.418", "O -1.177 -0.642 -1.464", "O 0.827 -2.100 -0.376", "H -3.405 1.673 -1.366", "H -2.765 3.312 -3.017", "H -2.583 0.961 -3.526", "H 1.231 2.170 1.178", "H -1.151 2.492 1.369", "H -0.253 0.260 1.152", "H 1.218 -0.408 -3.219", "H 1.494 1.782 -4.204", "H 2.730 1.191 -2.217", "H -0.286 -2.467 1.010", "H -1.735 -2.072 1.387", "H -2.440 -0.875 -0.242", "H -3.198 -0.267 0.968", "H 1.652 -0.571 3.355", "H 3.184 -0.667 3.619", "H -0.313 -1.674 3.064", "H -0.501 -0.450 4.007", "H 3.050 0.225 -0.007", "H 2.808 -0.447 1.383", "H -0.428 -1.193 -1.118", "H -1.379 -1.012 -2.337", "H 1.170 -2.839 -0.901", "H 1.618 -1.553 -0.120"], "held point 1": ["Si 0.046 0.191 -3.470", "Si 0.022 2.209 -2.256", "Si 1.615 2.344 -0.535", "Si -2.126 2.871 -1.585", "Br 0.670 3.862 -3.745", "O 0.138 -3.404 1.469", "O -2.051 -2.922 -0.205", "O -0.016 -1.408 3.299", "O -1.360 0.596 1.963", "O 2.409 -0.365 2.506", "O -0.744 -0.549 -0.486", "O 1.784 -1.564 0.127", "H 1.015 -0.770 -2.889", "H -1.307 -0.417 -3.507", "H 0.463 0.490 -4.866", "H 1.097 1.751 0.722", "H 2.858 1.638 -0.937", "H 1.930 3.777 -0.298", "H -3.002 2.963 -2.782", "H -2.706 1.897 -0.628", "H -2.052 4.208 -0.939", "H 0.797 -2.913 0.931", "H -0.687 -3.346 0.933", "H -1.660 -2.022 -0.357", "H -2.887 -2.759 0.257", "H -0.228 -1.726 4.190", "H -0.022 -2.208 2.705", "H -0.913 -0.082 2.524", "H -0.821 1.395 2.062", "H 2.316 0.598 2.443", "H 1.565 -0.675 2.914", "H -0.973 -0.078 0.349", "H 0.174 -0.868 -0.337", "H 2.524 -1.633 -0.493", "H 2.129 -1.081 0.920"], "intermediate 1": ["Si -2.903 1.445 -1.275", "Si -0.632 1.828 -0.867", "Si -0.087 3.523 0.652", "Si 0.836 1.472 -2.653", "Br -1.244 4.157 -2.483", "O -0.621 -2.923 1.791", "O -0.209 -2.467 -0.861", "O -1.703 -0.444 2.082", "O 2.573 -2.199 -1.180", "O 1.630 -1.825 2.937", "O -0.260 0.332 0.106", "O 2.070 -0.275 0.751", "H -3.168 1.283 -2.726", "H -3.333 0.183 -0.601", "H -3.748 2.541 -0.738", "H -1.263 4.369 0.978", "H 0.387 2.913 1.931", "H 1.009 4.386 0.144", "H 1.815 2.581 -2.781", "H 1.613 0.216 -2.438", "H 0.096 1.319 -3.931", "H -1.008 -3.789 1.987", "H -0.473 -2.891 0.808", "H -0.417 -1.518 -0.774", "H 0.761 -2.473 -1.015", "H -2.646 -0.414 1.858", "H -1.458 -1.403 2.073", "H 3.196 -2.922 -1.006", "H 2.833 -1.835 -2.042", "H 2.349 -0.937 0.076", "H 1.345 -1.322 3.716", "H -0.865 0.073 0.893", "H 0.742 0.100 0.381", "H 1.966 -0.797 1.591", "H 0.817 -2.283 2.616"], "saddle 1": ["Si -2.884 1.380 -1.383", "Si -0.638 1.782 -0.861", "Si -0.213 3.526 0.642", "Si 0.870 1.534 -2.635", "Br -1.287 4.170 -2.520", "O -0.688 -2.918 1.798", "O -0.330 -2.438 -0.860", "O -1.705 -0.400 2.110", "O 2.459 -2.238 -1.255", "O 1.637 -1.886 2.831", "O -0.246 0.326 0.100", "O 2.009 -0.357 0.674", "H -3.090 1.244 -2.847", "H -3.313 0.092 -0.759", "H -3.779 2.441 -0.856", "H -1.426 4.335 0.923", "H 0.235 2.945 1.945", "H 0.874 4.422 0.172", "H 1.820 2.671 -2.717", "H 1.682 0.296 -2.436", "H 0.162 1.386 -3.931", "H -1.105 -3.770 1.996", "H -0.569 -2.880 0.812", "H -0.478 -1.481 -0.736", "H 0.632 -2.494 -1.047", "H -1.390 -0.021 2.945", "H -1.439 -1.352 2.135", "H 3.089 -2.958 -1.092", "H 2.712 -1.862 -2.114", "H 2.268 -1.018 -0.017", "H 1.418 -1.388 3.634", "H -0.831 0.099 0.902", "H 0.831 0.029 0.368", "H 1.917 -0.886 1.520", "H 0.796 -2.328 2.561"], "the products' complex": ["Si 0.921 1.059 2.406", "Si 1.994 -0.357 0.861", "Si 3.638 0.882 -0.279", "Si 3.030 -2.112 2.034", "Br 1.001 0.122 -3.150", "O -2.962 -2.288 -1.644", "O 0.015 2.732 -1.359", "O -2.410 1.859 -1.109", "O -2.746 0.716 1.156", "O 0.860 -1.047 -0.172", "O -1.620 -1.700 0.678", "O -2.328 0.046 -2.880", "H -0.102 0.324 3.196", "H 1.937 1.607 3.344", "H 0.256 2.197 1.716", "H 3.097 2.126 -0.881", "H 4.656 1.264 0.739", "H 4.311 0.078 -1.332", "H 3.962 -1.555 3.051", "H 3.800 -2.990 1.113", "H 2.013 -2.945 2.732", "H -3.910 -2.361 -1.456", "H -2.533 -2.154 -0.764", "H 0.509 2.766 -0.524", "H -1.463 2.240 -1.134", "H -2.423 1.107 -1.831", "H -2.554 1.411 -0.193", "H 0.435 2.005 -1.877", "H -2.369 -0.198 1.061", "H 0.846 -0.726 -1.111", "H -0.693 -1.506 0.384", "H -3.687 0.592 1.354", "H -1.543 -2.354 1.390", "H -2.577 -0.823 -2.464", "H -1.363 -0.019 -3.056"]}, "notes_on_the_results": {"doubts": ["The highest point of the climb is held point 1, and no saddle, so the barrier is only a rough one."]}, "run_times": ["search by a learned potential (OrbMol-v2) plus a model of solvation (35 atoms): 926 s on 32 vCPUs (Intel Xeon).", "convergence of saddles, with the descents to their ends, by B3LYP-D4 in C-PCM water, in PySCF, 3 runs (35 atoms): 896 to 1,984 s each on 16 vCPUs (AMD EPYC, Intel Xeon).", "relaxation of the lowest candidates by B3LYP-D4 in C-PCM water, in PySCF, 3 runs (35 atoms): 678 to 743 s each on 16 vCPUs (AMD EPYC).", "vibrations by B3LYP-D4 in C-PCM water, in PySCF, 5 runs (35 atoms): 1,144 to 2,064 s each on 32 vCPUs (AMD EPYC).", "def2-TZVPD single points in PySCF, in four functionals in SMD water, and in ωB97M-V also in C-PCM and a vacuum, 6 runs (35 atoms): 789 to 1,538 s each on 8 vCPUs (AMD EPYC, Intel Xeon).", "search by a learned potential (OrbMol-v2) plus a model of solvation, 3 runs (14 to 21 atoms): 21 to 900 s each on 16 vCPUs (AMD EPYC).", "relaxation of the lowest candidates by B3LYP-D4 in C-PCM water, in PySCF (14 atoms): 30 s on 8 vCPUs (Intel Xeon).", "vibrations by B3LYP-D4 in C-PCM water, in PySCF, 3 runs (14 to 21 atoms): 125 to 243 s each on 16 vCPUs (AMD EPYC, Intel Xeon).", "relaxation of the lowest candidates by B3LYP-D4 in C-PCM water, in PySCF, 4 runs (2 to 21 atoms): 16 to 242 s each on 4 vCPUs (AMD EPYC).", "search by a learned potential (OrbMol-v2) plus a model of solvation, 2 runs (2 to 3 atoms): 10 to 18 s each on 4 vCPUs (AMD EPYC).", "vibrations by B3LYP-D4 in C-PCM water, in PySCF, 2 runs (2 to 3 atoms): 7 s each on 4 vCPUs (AMD EPYC).", "def2-TZVPD single points in PySCF, in four functionals in SMD water, and in ωB97M-V also in C-PCM and a vacuum, 5 runs (2 to 21 atoms): 16 to 243 s each on 4 vCPUs (AMD EPYC, Intel Xeon)."]}